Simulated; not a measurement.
{"material": "amorphous Ge₄₁Ga₁₅Se₂₂Te₂₂", "family": "selector and phase-change alloys", "design": {"base": "Ge", "second": "Te", "second_percent": 22, "third": "Ga", "third_percent": 15, "fourth": "Se", "fourth_percent": 22}, "nominal_atomic_percent": {"Ga": 15.0, "Ge": 41.0, "Se": 22.0, "Te": 22.0}, "method": "One cell of this glass, which learned potentials quenched from the melt and DFT then relaxed. One cell's values scatter about the glass's. The melts were cooled under a load, which was chosen to bring six trial glasses near their measured densities. So fast a quench leaves more disorder than a real glass has, and the composition may really crystallise or unmix. VASP then calculated the cells in r²SCAN+rVV10 at one k-point, without spin. A cell counts as relaxed if no force is over 0.15 eV/Å. A learned potential proposes how the ions follow a strain or a field, and directions in which it slides are pinned. That can leave one cell's modulus a fifth too high. The moduli are Voigt's averages, an upper bound. Neighbours are counted within 0.4 Å of the sum of their covalent radii but not across four-membered rings, and their means are over the atoms. The mean bond length averages each kind of bond's median. The formation energy is from the elements' crystals and molecules, whose runs had their own cutoff and k-meshes, with no correction. The electrons' responses are plain r²SCAN's. The spectrum is of independent electrons on a finer mesh, with the empty bands raised by HSE06's shift. Tauc's line is fitted where α is 100,000 to 400,000 per cm. The index is at 1550 nm, from that spectrum alone. The index leaves out the defects' absorption, below the Tauc gap or under 0.25 eV in r²SCAN. A nearly gapless cell's index can be a fifth from the others'.", "check_against_measurements": {"summary": "Against measurements on chalcogenide films and glasses, this method's mean error, and its root-mean-square error in a change, were: density 3% low and 4% (32 cases, and 1 with no value); Young's modulus 14% low and 20% (32 cases); index 7% high and 11% (18 cases); dielectric constant κ 4% high and 24% (8 cases, and 2 with no value); Tauc gap 22% low and 29% (27 cases). Over amorphous materials of all sorts, they were 1% high and 2% for 50 bond lengths, and 1% high and 13% for 53 coordination numbers. Between like materials the Tauc gap did no better than predicting no change. There were too few cases to judge dielectric constant κ. No formation energy or thermal conductivity was compared.", "properties": {"density": {"bar": "met", "least_change_taken_as_resolved": "10%"}, "Young's modulus": {"bar": "missed, with an error in a change of 20%, against a bar of 13% and 44% for predicting no change", "least_change_taken_as_resolved": "22%"}, "refractive index": {"bar": "missed, with an error in a change of 11%, against a bar of 3.5% and 22% for predicting no change", "least_change_taken_as_resolved": "13%"}, "mean bond length": {"bar": "missed, with an error in a change of 2.7% among films, against a bar of 2% and 22% for predicting no change", "least_change_taken_as_resolved": "4%"}, "mean coordination number": {"bar": "missed, with an error in a change of 13% (15% among films), against a bar of 10% and 69% for predicting no change", "least_change_taken_as_resolved": "17%"}}, "failed": {"Tauc gap, between like materials": "an error in a change of 29%, against a bar of 9% and 24% for predicting no change"}}, "atoms_in_the_cell": {"Ga": 16, "Ge": 41, "Se": 22, "Te": 22}, "density_g_per_cm3": 5.285, "youngs_modulus_gpa": 47.475, "mean_coordination": 3.327, "mean_bond_length_angstrom": 2.559, "formation_energy_ev_per_atom": -0.135, "bulk_modulus_gpa": 32.435, "shear_modulus_gpa": 18.898, "failures": [], "structure_from_the_learned_potential": {"cubic_cell_side_angstrom": 14.001, "positions_angstrom": {"Ga": [[6.036, 0.648, 6.073], [1.837, 0.689, 8.93], [3.617, 9.127, 11.383], [0.372, 6.699, 10.516], [5.295, 0.242, 9.896], [2.875, 9.962, 1.558], [11.088, 13.92, 2.578], [12.471, 3.777, 12.35], [13.183, 4.489, 2.476], [12.006, 10.434, 9.491], [3.505, 5.064, 12.391], [6.16, 9.762, 3.825], [12.784, 13.578, 10.773], [6.772, 2.038, 13.08], [2.516, 0.861, 5.813], [2.765, 1.589, 12.529]], "Ge": [[1.307, 3.358, 3.316], [9.309, 4.962, 13.73], [5.667, 8.42, 7.968], [5.694, 1.967, 8.137], [10.587, 5.55, 7.775], [0.353, 9.673, 9.098], [0.867, 3.199, 12.287], [5.384, 4.288, 2.023], [4.207, 6.185, 5.626], [4.43, 10.122, 9.27], [2.399, 10.622, 7.919], [9.187, 6.281, 9.733], [10.748, 7.726, 6.561], [0.503, 13.423, 3.106], [9.745, 4.242, 3.73], [9.23, 11.33, 6.891], [6.663, 4.331, 7.87], [8.96, 12.066, 11.522], [9.937, 1.711, 3.804], [8.315, 5.87, 1.973], [3.566, 2.52, 2.49], [10.216, 6.53, 12.004], [11.712, 2.271, 8.665], [9.65, 8.716, 12.906], [8.376, 10.213, 4.784], [6.026, 11.247, 0.534], [10.186, 9.466, 8.164], [4.833, 8.622, 5.578], [10.73, 2.638, 11.013], [9.841, 10.267, 2.752], [1.079, 7.743, 3.6], [11.353, 1.801, 6.019], [8.167, 12.112, 9.058], [9.752, 13.793, 6.522], [1.293, 7.008, 0.179], [8.071, 8.433, 9.086], [12.673, 12.415, 13.935], [9.243, 8.27, 1.385], [8.561, 3.316, 11.992], [5.732, 12.127, 8.762], [12.223, 10.446, 3.423]], "Se": [[4.269, 0.79, 4.215], [1.149, 8.907, 11.324], [2.64, 9.643, 5.722], [0.442, 1.584, 4.775], [7.417, 4.786, 10.367], [12.012, 12.69, 8.725], [12.638, 6.267, 12.232], [11.977, 4.693, 4.537], [13.851, 1.644, 9.943], [1.815, 4.718, 10.595], [12.596, 4.524, 8.445], [12.301, 12.659, 4.397], [0.373, 12.518, 12.165], [1.59, 12.971, 7.207], [13.137, 0.606, 1.417], [8.093, 0.239, 4.678], [3.036, 13.836, 10.815], [5.522, 12.287, 6.388], [3.123, 7.58, 1.886], [4.715, 2.985, 11.961], [13.447, 6.816, 1.873], [1.985, 4.557, 0.243]], "Te": [[8.488, 0.709, 8.687], [6.543, 13.572, 12.166], [2.938, 0.519, 0.879], [6.578, 8.57, 1.437], [10.755, 0.326, 12.285], [5.857, 4.399, 4.746], [12.872, 8.817, 5.373], [3.596, 10.998, 13.257], [7.524, 9.513, 11.526], [9.398, 12.351, 1.286], [3.013, 2.662, 7.663], [0.251, 7.309, 8.034], [11.582, 10.276, 12.137], [11.358, 3.47, 0.745], [8.579, 7.581, 5.15], [9.241, 3.652, 6.483], [5.005, 7.071, 12.162], [1.654, 5.422, 5.087], [7.069, 2.209, 1.659], [4.521, 11.573, 2.85], [4.386, 6.083, 8.309], [0.156, 10.492, 1.55]]}}, "structure_relaxed_by_dft": {"cubic_cell_side_angstrom": 13.949, "positions_angstrom": {"Ga": [[6.118, 0.699, 6.099], [1.835, 0.651, 8.881], [3.583, 9.107, 11.348], [0.355, 6.655, 10.514], [5.302, 0.263, 9.859], [2.794, 9.845, 1.604], [11.017, 13.888, 2.476], [12.337, 3.715, 12.212], [13.159, 4.418, 2.429], [11.949, 10.37, 9.474], [3.421, 5.035, 12.349], [6.067, 9.727, 3.813], [12.759, 13.516, 10.761], [6.689, 2.052, 13.037], [2.604, 0.871, 5.745], [2.694, 1.489, 12.489]], "Ge": [[1.387, 3.327, 3.196], [9.316, 4.889, 13.718], [5.657, 8.387, 8.006], [5.729, 2.03, 8.149], [10.581, 5.514, 7.734], [0.357, 9.637, 9.038], [0.788, 3.084, 12.222], [5.481, 4.471, 1.97], [4.155, 6.12, 5.609], [4.437, 10.14, 9.256], [2.412, 10.629, 7.885], [9.195, 6.273, 9.691], [10.673, 7.702, 6.534], [0.537, 13.37, 3.081], [9.642, 4.269, 3.675], [9.231, 11.389, 6.884], [6.687, 4.435, 7.954], [8.899, 12.013, 11.634], [9.903, 1.75, 3.725], [8.229, 5.768, 1.903], [3.696, 2.553, 2.417], [10.212, 6.462, 11.969], [11.667, 2.128, 8.489], [9.596, 8.658, 12.847], [8.271, 10.236, 4.823], [5.888, 11.284, 0.662], [10.138, 9.48, 8.084], [4.836, 8.543, 5.61], [10.593, 2.59, 10.836], [9.722, 10.229, 2.765], [1.067, 7.679, 3.624], [11.504, 2.135, 5.715], [8.222, 12.064, 9.116], [9.924, 13.807, 6.477], [1.263, 6.971, 0.184], [8.063, 8.41, 9.035], [12.585, 12.373, 13.885], [9.12, 8.211, 1.396], [8.513, 3.288, 11.976], [5.798, 12.106, 8.741], [12.096, 10.39, 3.424]], "Se": [[4.373, 0.835, 4.165], [1.119, 8.883, 11.291], [2.609, 9.561, 5.746], [0.511, 1.558, 4.695], [7.391, 4.853, 10.434], [12.01, 12.631, 8.702], [12.626, 6.222, 12.257], [11.936, 4.681, 4.518], [13.812, 1.625, 9.876], [1.758, 4.645, 10.553], [12.56, 4.468, 8.432], [12.186, 12.626, 4.336], [0.41, 12.49, 12.176], [1.59, 12.914, 7.106], [13.124, 0.594, 1.367], [8.148, 0.251, 4.671], [3.053, 13.72, 10.744], [5.578, 12.28, 6.362], [3.122, 7.47, 1.895], [4.636, 2.945, 11.942], [13.357, 6.782, 1.907], [1.923, 4.516, 0.249]], "Te": [[8.512, 0.713, 8.655], [6.482, 13.549, 12.167], [2.891, 0.478, 0.933], [6.453, 8.591, 1.393], [10.713, 0.321, 12.251], [5.814, 4.369, 4.696], [12.815, 8.82, 5.405], [3.504, 10.935, 13.257], [7.467, 9.432, 11.459], [9.297, 12.287, 1.258], [2.982, 2.645, 7.629], [0.294, 7.242, 8.019], [11.592, 10.192, 12.12], [11.356, 3.376, 0.728], [8.489, 7.555, 5.134], [9.222, 3.652, 6.407], [4.958, 7.017, 12.077], [1.606, 5.36, 5.071], [7.15, 2.297, 1.632], [4.313, 11.499, 2.969], [4.367, 6.025, 8.307], [0.065, 10.415, 1.532]]}}, "run_times": ["melt and quench on a learned NEP in LAMMPS, and an anneal on PET-MAD-S 1.6, 6 runs (95 to 101 atoms): 1,058 to 1,464 s each on 4 vCPUs (AMD EPYC).", "r²SCAN+rVV10 relaxation in VASP, 6 runs (95 to 101 atoms): 540 to 1,262 s each on 16 vCPUs (AMD EPYC, Intel Xeon).", "r²SCAN response to a field in VASP, 4 runs (95 to 101 atoms): 1,774 to 3,638 s each on 16 vCPUs (AMD EPYC, Intel Xeon).", "r²SCAN+rVV10 force constants in VASP, 4 runs (95 to 101 atoms): 444 to 842 s each on 16 vCPUs (AMD EPYC, Intel Xeon).", "r²SCAN+rVV10 elastic constants in VASP, 6 runs (95 to 101 atoms): 754 to 1,937 s each on 16 vCPUs (AMD EPYC, Intel Xeon).", "HSE06 levels in VASP, 4 runs (95 to 101 atoms): 167 to 275 s each on 16 vCPUs (AMD EPYC, Intel Xeon).", "r²SCAN optical spectrum in VASP, 4 runs (95 to 101 atoms): 379 to 637 s each on 16 vCPUs (AMD EPYC, Intel Xeon)."]}